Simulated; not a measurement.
{"material": "amorphous SiO₂/largely crystalline HfO₂ with an oxide layer of 75% U and 25% Yb", "family": "dipole layers between amorphous silica and largely crystalline hafnia", "design": {"dopant": "U", "codopant": "Yb", "share": 25}, "added_cations_1e14_per_cm2": {"U": 5.44, "Yb": 1.81}, "method": "Learned potentials made this structure. NEP89 quenched the two films, and PET-MAD relaxed them, and then, with every mass set to 25 u, melted the middle of the stack at 5000 K, held it at 3200 K for 4.5 ps, cooled it to 1400 K in 9 ps and then to 100 K, and relaxed it. r²SCAN in VASP at 420 eV (PAW, Γ point, dipole correction) then relaxed it for up to 12 steps, towards 0.12 eV/Å. Atoms tagged 0 stayed where the potentials put them, and those tagged 2 moved as one body. A threshold shift is the vacuum step of a blank, which is the same stack with a layer of HfO₂, less this stack's. The learned potential is poor for open 4f shells, so it melted Lu in place of Yb, and only the DFT relaxation tells the two apart. There Yb is trivalent, with its 4f electrons held in the core, so their levels are left out of the gap. Our DFT code has no PAW file of Eu, Gd or Yb with 4f in the core, so VASP calculated these cells. The undoped ones are our DFT code's.", "check_against_measurements": "This method missed its check: for six elements, differences between mean shifts were 0.32 V off, where 0.25 was allowed and predicting no change gives 0.44. That supports a large change's direction, and not its size. The other quantities are unchecked. No measured shift was compared for U. No measured shift was compared for Yb.", "limits": "There is no silicon channel, gate metal or fixed charge, and the layer was put at the interface by hand. The potentials have no explicit long-range electrostatics. PET-MAD's energies favour large dipoles more than r²SCAN's do, so it probably exaggerates differences between layers. The slab's free faces can set its gap. The melt's height is fixed by an assumed volume for each oxide, which the added thickness mostly repeats.", "note": "This is one small glass. Its step scatters from glass to glass by 0.6 to 1.2 V, depending on the layer, so only the mean of many is a prediction. A state's shares are of its weight inside VASP's PAW spheres, and another division would give other shares.", "zero_of_the_shifts": "The blank only adds HfO₂ to HfO₂, which should shift nothing, yet its vacuum step lies 0.26 ± 0.05 V from that of the stack with no layer, for an unknown cause. So the zero of these shifts is unsure by about that much, and those from the blank were mostly more negative than the measured ones. This layer's mean shift is negative from the blank and positive from the stack with no layer, so the calculation doesn't show which way it moves a threshold.", "threshold_shift_of_all_cells_V": {"mean": -0.079, "standard_error": 0.065, "cells": 127, "mean_from_the_stack_with_no_layer": 0.186}, "r2SCAN": {"vacuum_step_hafnia_less_silica_eV": -3.011, "slab_gap_eV": 0.753, "highest_filled_state_shares": {"Si": 0.01, "O": 0.96, "Hf": 0.0, "U": 0.0, "Yb": 0.03}, "lowest_empty_state_shares": {"Si": 0.0, "O": 0.04, "Hf": 0.0, "U": 0.96, "Yb": 0.0}, "threshold_shift_V": 1.216, "largest_force_left_eV_per_angstrom": 0.951, "dopants": {"U": {"effective_coordination_number": 4.68, "oxygen_bond_angstrom": 2.031, "share_of_its_oxygens_on_Si": 0.15, "share_of_its_oxygens_on_Hf": 0.54}, "Yb": {"effective_coordination_number": 4.9, "oxygen_bond_angstrom": 2.139, "share_of_its_oxygens_on_Si": 0.5, "share_of_its_oxygens_on_Hf": 0.3}}, "Si_O_Si_bridges": 44, "oxygens_on_one_Si": 8, "O_O_bonds": 0}, "structure_from_the_learned_potentials": {"cell_angstrom": [10.5, 10.5, 30.0], "elements": "Si O O Si O O Si O O O O O O O O O O O Si Si O Si O O O O Si Si O O Si O O Si Si O Si O Si Si O O O O Si Si O O O O O O O Si Si O O O Si Si Si O O Si O O O Si O O O Si O O O O Hf O O O O Hf O O O O Hf O O O O O O Hf O Hf O O Hf O O O O Hf Hf Hf Hf Hf O Hf Hf Hf Hf O Hf Hf Hf O Hf O O O O Hf O Hf O O O O O O O O O O Hf O O Hf O Hf O O O O O U O O O O O O U U O O O O U O O O O Yb O U O O U O Yb", "tags": "00100110100011011001000010011011101100100111100001101101110010010111010111121121111211222212122221221222112121112122112211122111221212221122211211111111111111111111111111111", "positions_angstrom": [[9.808, 4.388, 5.995], [6.827, 3.411, 7.788], [9.947, 6.963, 12.087], [0.954, 9.727, 6.442], [6.502, 7.398, 5.446], [4.789, 6.652, 9.955], [2.888, 4.454, 9.147], [2.878, 5.903, 8.35], [8.65, 7.644, 9.765], [0.759, 0.532, 5.456], [5.803, 4.938, 5.998], [9.678, 7.114, 7.45], [4.738, 5.687, 12.622], [4.671, 1.016, 11.557], [9.866, 4.404, 7.609], [3.116, 8.417, 9.123], [9.577, 1.435, 12.011], [4.779, 7.23, 7.283], [6.358, 0.833, 6.43], [8.834, 0.316, 11.172], [8.28, 4.0, 5.6], [10.03, 7.358, 5.887], [0.396, 3.266, 5.502], [7.738, 0.859, 7.329], [6.528, 4.387, 10.06], [0.888, 8.255, 5.761], [6.811, 3.658, 6.192], [9.794, 8.047, 10.891], [2.662, 9.861, 11.269], [4.859, 0.7, 7.146], [10.318, 4.134, 9.133], [2.844, 7.274, 11.54], [6.988, 2.657, 11.803], [3.263, 0.778, 7.58], [5.81, 3.37, 9.016], [3.158, 4.762, 10.717], [3.914, 7.117, 8.626], [10.159, 9.804, 7.464], [6.17, 1.405, 11.112], [6.037, 6.415, 6.641], [4.265, 3.652, 8.607], [0.434, 4.457, 12.622], [5.98, 1.859, 9.564], [1.433, 3.704, 8.99], [3.956, 6.079, 11.276], [0.844, 1.93, 6.307], [7.196, 6.24, 7.8], [6.655, 10.052, 5.449], [10.175, 5.834, 5.32], [2.198, 1.926, 11.419], [10.41, 5.408, 10.138], [2.39, 1.992, 6.87], [0.746, 8.31, 10.215], [3.188, 0.855, 10.836], [7.415, 8.677, 5.843], [9.336, 9.363, 11.669], [9.05, 3.319, 9.872], [3.248, 0.896, 9.192], [9.21, 0.554, 7.976], [8.287, 7.394, 8.218], [1.505, 1.523, 16.188], [6.299, 2.237, 5.585], [8.869, 8.301, 5.199], [2.319, 8.463, 10.555], [10.222, 1.77, 7.506], [2.595, 0.284, 16.344], [7.2, 0.189, 11.299], [7.791, 3.784, 10.911], [7.6, 8.695, 7.486], [9.11, 0.418, 9.556], [2.43, 9.941, 7.11], [10.003, 5.378, 11.75], [6.252, 0.162, 20.926], [8.364, 0.119, 15.508], [6.237, 5.974, 21.089], [6.26, 9.045, 24.79], [4.623, 7.108, 17.399], [4.441, 2.956, 18.694], [2.762, 9.048, 24.792], [8.418, 6.451, 16.131], [4.087, 5.829, 19.04], [9.688, 9.325, 19.655], [0.95, 2.926, 19.041], [4.507, 6.643, 22.787], [2.984, 8.252, 17.71], [1.01, 10.486, 19.277], [4.505, 2.645, 24.364], [9.758, 6.606, 24.748], [1.009, 9.367, 22.978], [2.759, 3.793, 24.801], [2.459, 2.669, 16.957], [6.256, 1.352, 24.734], [5.428, 6.226, 15.575], [2.759, 10.482, 23.258], [1.001, 1.397, 22.779], [6.261, 10.483, 23.262], [4.505, 1.392, 22.778], [6.22, 8.489, 17.268], [9.76, 10.487, 23.264], [9.76, 9.05, 24.796], [0.428, 7.869, 18.934], [4.51, 9.365, 22.972], [8.009, 1.396, 22.782], [4.51, 7.899, 24.368], [1.054, 1.568, 20.622], [7.906, 1.655, 20.683], [1.006, 2.645, 24.369], [9.797, 4.134, 19.29], [6.254, 3.794, 24.791], [0.97, 6.762, 20.663], [8.091, 6.736, 20.69], [10.155, 6.559, 17.419], [8.012, 7.899, 24.369], [6.273, 2.723, 20.753], [6.257, 5.233, 23.267], [2.757, 5.234, 23.274], [4.341, 6.781, 20.744], [6.29, 5.69, 17.91], [1.009, 7.901, 24.373], [9.757, 1.354, 24.739], [6.478, 0.821, 17.332], [4.376, 0.343, 18.907], [8.079, 3.166, 15.814], [9.759, 5.236, 23.275], [8.012, 6.645, 22.786], [2.794, 9.466, 19.285], [9.801, 7.956, 21.138], [7.716, 8.472, 19.768], [8.009, 4.119, 22.981], [8.013, 9.368, 22.976], [2.693, 5.54, 21.168], [2.759, 6.606, 24.745], [9.768, 0.195, 21.171], [2.755, 1.352, 24.729], [1.008, 4.12, 22.986], [6.262, 6.603, 24.739], [6.292, 9.725, 18.936], [8.264, 0.324, 19.045], [4.504, 4.116, 22.976], [8.007, 2.647, 24.368], [9.756, 3.796, 24.801], [4.533, 1.715, 20.58], [2.806, 2.801, 20.606], [1.005, 6.648, 22.791], [4.901, 8.312, 19.507], [2.588, 8.053, 20.692], [3.252, 5.247, 16.905], [2.308, 8.558, 15.243], [9.81, 5.369, 21.113], [0.03, 1.327, 17.003], [9.818, 4.57, 17.252], [2.825, 6.562, 14.436], [2.832, 0.289, 21.094], [8.441, 4.876, 11.881], [2.764, 4.143, 18.62], [4.126, 5.044, 14.655], [0.773, 9.189, 14.569], [1.014, 5.468, 18.975], [9.656, 2.672, 20.755], [1.085, 1.84, 14.714], [7.27, 4.576, 16.809], [9.061, 8.722, 17.301], [0.918, 7.186, 16.151], [5.516, 3.52, 16.11], [4.126, 8.495, 15.519], [4.46, 1.691, 16.959], [8.181, 2.916, 18.506], [8.497, 1.341, 17.031], [7.064, 8.357, 14.212], [8.652, 5.889, 18.97], [7.976, 8.474, 15.718], [3.227, 3.593, 14.076], [0.746, 2.418, 12.755]]}, "structure_after_r2SCAN": {"cell_angstrom": [10.5, 10.5, 30.0], "elements": "Si O O Si O O Si O O O O O O O O O O O Si Si O Si O O O O Si Si O O Si O O Si Si O Si O Si Si O O O O Si Si O O O O O O O Si Si O O O Si Si Si O O Si O O O Si O O O Si O O O O Hf O O O O Hf O O O O Hf O O O O O O Hf O Hf O O Hf O O O O Hf Hf Hf Hf Hf O Hf Hf Hf Hf O Hf Hf Hf O Hf O O O O Hf O Hf O O O O O O O O O O Hf O O Hf O Hf O O O O O U O O O O O O U U O O O O U O O O O Yb O U O O U O Yb", "tags": "00100110100011011001000010011011101100100111100001101101110010010111010111121121111211222212122221221222112121112122112211122111221212221122211211111111111111111111111111111", "positions_angstrom": [[9.808, 4.388, 5.995], [6.827, 3.411, 7.788], [9.935, 6.968, 12.099], [0.954, 9.727, 6.442], [6.502, 7.398, 5.446], [4.81, 6.637, 9.93], [2.878, 4.438, 9.116], [2.878, 5.903, 8.35], [8.648, 7.653, 9.771], [0.759, 0.532, 5.456], [5.803, 4.938, 5.998], [9.678, 7.114, 7.45], [4.784, 5.536, 12.494], [4.691, 0.978, 11.575], [9.866, 4.404, 7.609], [3.122, 8.414, 9.137], [9.498, 1.414, 12.024], [4.779, 7.23, 7.283], [6.358, 0.833, 6.43], [8.81, 0.284, 11.155], [8.28, 4.0, 5.6], [10.03, 7.358, 5.887], [0.396, 3.266, 5.502], [7.738, 0.859, 7.329], [6.542, 4.36, 10.078], [0.888, 8.255, 5.761], [6.811, 3.658, 6.192], [9.791, 8.042, 10.888], [2.678, 9.847, 11.3], [4.859, 0.7, 7.146], [10.317, 4.142, 9.12], [2.886, 7.268, 11.54], [7.034, 2.601, 11.786], [3.263, 0.778, 7.58], [5.815, 3.362, 9.015], [3.12, 4.761, 10.689], [3.914, 7.117, 8.626], [10.159, 9.804, 7.464], [6.18, 1.37, 11.098], [6.037, 6.415, 6.641], [4.265, 3.652, 8.607], [0.517, 4.504, 12.568], [5.965, 1.849, 9.565], [1.424, 3.698, 8.986], [3.951, 6.056, 11.207], [0.844, 1.93, 6.307], [7.196, 6.24, 7.8], [6.655, 10.052, 5.449], [10.175, 5.834, 5.32], [2.249, 1.938, 11.395], [10.389, 5.426, 10.119], [2.39, 1.992, 6.87], [0.757, 8.293, 10.235], [3.218, 0.843, 10.836], [7.415, 8.677, 5.843], [9.359, 9.356, 11.696], [9.084, 3.302, 9.885], [3.263, 0.866, 9.198], [9.21, 0.554, 7.976], [8.287, 7.394, 8.218], [1.615, 1.778, 16.009], [6.299, 2.237, 5.585], [8.869, 8.301, 5.199], [2.326, 8.46, 10.558], [10.222, 1.77, 7.506], [2.558, 0.418, 16.054], [7.178, 0.121, 11.256], [7.818, 3.75, 10.912], [7.6, 8.695, 7.486], [9.123, 0.396, 9.559], [2.43, 9.941, 7.11], [10.018, 5.389, 11.737], [6.493, 0.681, 20.278], [8.578, 0.788, 15.016], [6.518, 6.508, 20.418], [6.513, 9.576, 24.114], [5.196, 7.888, 16.711], [4.7, 3.397, 18.242], [3.015, 9.578, 24.116], [8.81, 7.06, 15.528], [4.345, 6.356, 18.223], [9.978, 9.893, 18.935], [1.123, 3.516, 18.608], [4.76, 7.173, 22.112], [3.328, 8.652, 17.033], [1.269, 11.033, 18.667], [4.758, 3.175, 23.688], [10.012, 7.137, 24.073], [1.262, 9.897, 22.303], [3.012, 4.323, 24.125], [2.62, 2.697, 16.891], [6.509, 1.882, 24.059], [5.764, 6.51, 15.251], [3.012, 11.012, 22.582], [1.254, 1.927, 22.103], [6.514, 11.013, 22.586], [4.758, 1.922, 22.102], [6.743, 9.22, 16.553], [10.013, 11.017, 22.589], [10.013, 9.58, 24.12], [0.878, 8.498, 18.287], [4.763, 9.895, 22.297], [8.262, 1.926, 22.106], [4.764, 8.429, 23.692], [1.256, 2.062, 20.023], [8.143, 2.2, 20.059], [1.259, 3.175, 23.693], [10.029, 4.722, 18.756], [6.507, 4.324, 24.115], [1.266, 7.358, 20.009], [8.352, 7.356, 20.038], [10.539, 7.049, 16.875], [8.265, 8.429, 23.693], [6.501, 3.216, 20.198], [6.51, 5.763, 22.592], [3.01, 5.764, 22.598], [4.648, 7.246, 19.968], [6.741, 6.59, 17.514], [1.262, 8.431, 23.698], [10.01, 1.884, 24.063], [6.668, 1.464, 16.789], [4.62, 0.782, 18.274], [8.229, 3.912, 15.241], [10.012, 5.767, 22.599], [8.265, 7.175, 22.11], [2.989, 9.963, 18.522], [10.089, 8.526, 20.407], [8.005, 9.079, 19.116], [8.263, 4.649, 22.306], [8.266, 9.898, 22.3], [2.988, 6.029, 20.443], [3.012, 7.136, 24.069], [10.004, 0.74, 20.49], [3.008, 1.882, 24.054], [1.261, 4.65, 22.311], [6.515, 7.133, 24.063], [6.589, 10.332, 18.316], [8.498, 0.916, 18.37], [4.757, 4.646, 22.3], [8.26, 3.177, 23.692], [10.009, 4.326, 24.125], [4.788, 2.164, 19.958], [3.033, 3.314, 20.092], [1.258, 7.178, 22.115], [5.292, 8.78, 18.753], [2.953, 8.562, 19.984], [3.062, 5.125, 16.395], [2.599, 9.034, 14.782], [10.049, 5.95, 20.5], [0.094, 1.693, 16.737], [10.081, 5.082, 16.714], [3.314, 6.849, 14.321], [3.068, 0.796, 20.429], [8.472, 4.842, 11.892], [2.994, 4.572, 18.288], [4.229, 5.166, 14.496], [1.032, 9.716, 14.099], [1.239, 6.024, 18.422], [9.83, 3.243, 20.183], [1.247, 2.258, 14.572], [7.488, 5.384, 16.266], [9.568, 9.276, 16.693], [1.231, 7.636, 15.491], [5.82, 4.123, 16.062], [4.509, 9.0, 14.934], [4.679, 2.274, 16.354], [8.338, 3.565, 17.939], [8.614, 2.106, 16.464], [7.342, 8.829, 13.766], [9.063, 6.587, 18.349], [8.552, 9.107, 15.058], [4.023, 3.26, 14.431], [0.694, 2.438, 12.602]]}, "run_times": ["melt and quench of 2 cells with the learned potential PET-MAD, 64 runs (173 atoms): 2,969 to 5,810 s each on 4 vCPUs (AMD EPYC, Intel Xeon).", "r²SCAN relaxation in VASP, 127 runs (173 atoms): 1,730 to 6,597 s each on 16 vCPUs (AMD EPYC, Intel Xeon).", "HSE06 single point in VASP, 4 runs (173 atoms): 1,782 to 3,195 s each on 16 vCPUs (AMD EPYC, Intel Xeon).", "r²SCAN relaxation in VASP, with no result as it passed its time limit: 24,004 s on 16 vCPUs (Intel Xeon)."]}